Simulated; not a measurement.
{"formula": "TiSnAs", "space_group": "P4/nmm", "property": "plasma frequency and Fermi velocity", "method": {"name": "r²SCAN", "program": "The DFT code and BoltzTraP2 26.3.1", "known_error": "In our tests on 28 metals, its plasma frequencies missed the measured ones by 13% in the median and were mostly too high, most of all in the magnets Fe and FeSn, at 1.7 and 2.6 times the measured."}, "notes": ["BoltzTraP2 interpolated the bands from 400 irreducible k-points. The sums over the Fermi surface are at 300 K, without spin–orbit coupling. The plasma frequency is Drude's, unscreened. All electrons are taken to have one mean free path λ, which isn't calculated. Correlations that make electrons heavier are left out.", "The remaining notes are on the crystal's structure and ground state.", "r²SCAN puts grey tin, the reference for Sn, about 0.1 eV per atom too far below white tin, the metal (against the real difference in Mehl et al., arXiv:2010.07168). So a metal's formation energy can be about 0.1 eV too high for each Sn atom, as our fit to measured intermetallics also finds, with a wide scatter. That changes its energy above the hull only where elemental Sn is a competing phase."], "structure": {"origin_choice": 2, "cell": {"a": 3.591, "c": 9.751}, "sites": [["Ti", "2c", 0.25, 0.25, 0.1141], ["Sn", "2c", 0.25, 0.25, 0.4112], ["As", "2c", 0.25, 0.25, 0.8471]], "relaxed_in": "r²SCAN", "starting_structure": "a calculated one from the Alexandria database"}, "values": {"plasma_frequency_eV": 5.3, "rms_fermi_velocity_1e5_m_per_s": 6.19, "resistivity_times_mean_free_path_1e-16_ohm_m2": 12.2, "lowest_plasma_frequency_eV": 3.74, "highest_plasma_frequency_eV": 5.93, "resistivity_times_mean_free_path_along_best_axis_1e-16_ohm_m2": 9.95, "resistivity_times_mean_free_path_along_worst_axis_1e-16_ohm_m2": 22.3}, "ground_state": {"method": "r²SCAN", "program": "dft", "energy_above_hull_meV_per_atom": 142, "magnetic_order": "none"}, "notes_on_the_results": {"notes": ["The plasma frequency is 5.93 eV in the ab plane and 3.74 along c, with a root mean square of 5.30. On their own k-mesh, these sums have 0.59 states per eV and atom at the Fermi level.", "The resistivity times λ is 9.95 × 10⁻¹⁶ Ω m² in the ab plane and 22.3 along c, with a harmonic mean of 12.2."]}, "run_times": {"this_property": ["r²SCAN single point with band energies, 2 runs (6 atoms, 384 k-points): 7 s (bands at 72 k-points) and 9 s (bands at 165 k-points) on 4 vCPUs (AMD EPYC).", "r²SCAN single point with band energies, 3 runs (6 atoms, 384 k-points): from 5 s (bands at 400 k-points) to 8 s (bands at 320 k-points) on 16 vCPUs, summing to 18 s.", "BoltzTraP2, band interpolation and Boltzmann transport, 3 runs (6 atoms, 6 bands): from 6 s (72 irreducible k-points) to 9 s (400 irreducible k-points) on 4 vCPUs (AMD EPYC), summing to 23 s.", "Together these used 7.4 vCPU-minutes."]}}